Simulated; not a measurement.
{"film": "amorphous TiO₂", "guest": "Mn", "charge": "+3", "method": "Plane-wave PAW DFT in our DFT code, at Γ, in fixed periodic cells with one added atom of the guest. Many starts were proposed by a learned potential, and r²SCAN found every structure here, with a cutoff of 330 eV, coarse grids and a held total spin. Energies are single points at those structures, with a free spin and the program's search for lower electronic states, in r²SCAN, r²SCAN+rVV10 and PBEsol at 570 eV, and in HSE06 and DD-PBE0 at 510 eV. (The cutoffs are smooth, and the program's warnings quote their upper ends, 10% higher.) Another method may prefer another site, spin or path than r²SCAN's. DD-PBE0 is PBE0 with 1/ε∞ of exact exchange, here 0.18. A full shell with a wide gap was tested for a magnetic state only in r²SCAN. There is no spin–orbit coupling, and no thermal or zero-point term. A cell's highest filled and lowest empty Kohn–Sham levels are given where they lie at the guest, shifted for its images, which can put them outside the gap.", "cells": "The film is modelled by 6 periodic cells, with no surface, which were chosen from 8 for a low energy and a wide gap. First the learned potential PET-MAD-S 1.6 quenched them from the melt at a median rate of about 50 K/ps, with springs to keep hot anions from pairing. r²SCAN, in an earlier build of our DFT code, then aged each by keeping whichever of over 100 local disturbances lowered it, and r²SCAN+rVV10 relaxed it to zero stress. This record uses 3 of them.", "check_against_measurements": "This film and charge haven't been checked. In the method's main check, which it missed, singly charged ions' barriers in SiO₂ and As₂Se₃ were about a quarter too low. Six looser comparisons were from 56% too low to 31% too high, and four disputed or doubtful measurements were missed by factors of 2 to 9.", "known_errors": "Cells' barriers scatter by a median 21% of their mean. A missed chain leaves a barrier too high, and a missed site too low. Searched twice as hard from another seed, 11 barriers under 2.8 eV moved by a mean of 7% (37% at worst). Higher ones are usually too high: 11 moved by a mean of 12% (39% at worst), mostly downwards. The RPA, at r²SCAN's structures, differed from 113 full shells' barriers by a mean of 4%, and VASP's r²SCAN from 14 barriers by 1%. In cells four times as large, 9 barriers at charge +1 moved by a mean of 1.4%, and 3 other saddles weren't found again. Real films have rarer and deeper traps, and other defects, than a few small cells do.", "film_alone": {"atoms_in_a_cell": {"O": 72, "Ti": 36}, "density_g_per_cm3": 3.83, "r²SCAN_permittivity_at_Γ_as_a_median_of_three_cells": {"static": 33.0, "optical": 5.44}, "gap_at_Γ_eV": {"r²SCAN": 3.01, "r²SCAN+rVV10": 3.01, "PBEsol": 2.63, "HSE06": 4.2, "DD-PBE0": 4.3}}, "definitions": "A cell's barrier is the highest top on the lowest chain of hops found that takes the guest from its lowest site to a site at least 10 Å away, and counts from the lowest site. The search, in r²SCAN, pulled the guest from the low sites in many directions, ran elastic bands between some of them, converged the saddles that mattered, and relaxed to both sides of each. The other methods were run only at the first site and r²SCAN's one or two highest tops, so they can miss their own highest. It's that atom's own barrier, with no field and no other defect. The charge is the whole cell's, and the barrier has no correction for its images. The film's strain energy is that of its atoms as they stand, with the guest taken away, over the untouched film. Its lasting change compares the last site with the first, each emptied and relaxed. Two of the film's atoms count as bonded up to 0.33 Å over their covalent radii's sum, unless both are Si, Ge, B or P and they share two or more N, O or C neighbours. A bond is listed as broken or made only if their distance also changes by over 0.5 Å, and a metal's contacts with metals, Si or Ge aren't listed.", "this_charge's_mean_energy_over_the_stablest_at_mid-gap_eV": {"r²SCAN": 0.0, "HSE06": 0.0}, "mean_barrier_eV": {"r²SCAN": 2.43, "r²SCAN+rVV10": 2.43, "PBEsol": 2.17, "HSE06": 2.59, "DD-PBE0": 2.48}, "methods_spread_percent_of_r²SCAN's": 17, "methods_agree_on_the_cells'_order": true, "rates": {"about": "log₁₀ of the rate a second of such a move, from each method's mean barrier, with an assumed prefactor of 10¹³ a second, no field, and the film and the charge unchanged. An error of 0.2 eV is 1.5 powers of ten at 400 °C.", "100 °C": {"r²SCAN": -19.8, "r²SCAN+rVV10": -19.8, "PBEsol": -16.3, "HSE06": -22.0, "DD-PBE0": -20.5, "r²SCAN's_slowest_and_fastest_cells": [-24.3, -15.1]}, "400 °C": {"r²SCAN": -5.2, "r²SCAN+rVV10": -5.2, "PBEsol": -3.2, "HSE06": -6.4, "DD-PBE0": -5.6, "r²SCAN's_slowest_and_fastest_cells": [-7.7, -2.6]}}, "by_cell": {"cell 1": {"search": "7 paths that a learned potential proposed, 637 pulls and 28 bands met 262 sites and 63 converged saddles, in 23,246 force calls, of which the last 5,100 gained little or nothing.", "barrier_eV": {"r²SCAN": 2.08, "r²SCAN+rVV10": 2.05, "PBEsol": 1.93, "HSE06": 2.31, "DD-PBE0": 2.19}, "r²SCAN": {"lowest_site": {"film's_bonds_changed": {"broken": {"Ti–O": 5}, "made": {"Ti–O": 5}}, "neighbours_Å": "O 1.82, O 1.90, O 1.93, O 1.94, O 2.10", "guest's_Bader_charge_e": 1.81, "cell's_moment_μB": 4.0, "guest's_Hirshfeld_moment_μB": 3.53, "highest_filled_level": {"over_the_film's_valence_edge_eV": 0.42, "share_on_the_guest": 0.53}, "lowest_empty_level": {"over_the_film's_valence_edge_eV": 2.5, "share_on_the_guest": 0.35}, "film's_strain_energy_eV": 3.77, "atoms_within_3.6_Å_of_the_guest_xyz": "O -1.10 1.32 -0.61; O 1.49 -0.87 0.79; O -0.85 -0.40 1.69; O 0.69 -0.86 -1.59; O 1.36 1.59 -0.19; Ti 2.76 0.32 -0.61; Ti 0.06 2.94 -0.58; O -0.09 -3.00 0.20; Ti 1.65 -2.49 -0.43; Ti 0.98 -0.60 2.80; O 1.01 1.28 2.77; O -2.42 -2.43 0.26; Ti -2.41 0.10 2.50; Ti -2.14 1.76 -2.17; O -1.42 -2.17 -2.38; O -0.78 1.09 -3.26"}, "highest_top": {"distance_from_the_lowest_site_Å": 9.0, "film's_bonds_changed_since_then": {"broken": {"Ti–O": 7}, "made": {"Ti–O": 9}}, "neighbours_Å": "O 1.87, O 1.88, O 1.92, O 1.93, O 2.17", "guest's_Bader_charge_e": 1.75, "cell's_moment_μB": 4.0, "guest's_Hirshfeld_moment_μB": 3.51, "highest_filled_level": {"over_the_film's_valence_edge_eV": 0.06, "share_on_the_guest": 0.42}, "lowest_empty_level": {"over_the_film's_valence_edge_eV": 2.26, "share_on_the_guest": 0.36}, "film's_strain_energy_eV": 4.8, "atoms_within_3.6_Å_of_the_guest_xyz": "O -1.58 -0.60 0.79; O 1.23 1.24 -0.70; O 0.38 0.76 1.72; O -0.51 -0.32 -1.84; O 1.77 -1.06 0.66; Ti 2.40 0.70 0.99; Ti -2.59 1.06 0.44; Ti 0.34 1.24 -2.60; O -1.85 2.09 -0.87; Ti -0.97 -0.02 2.94; O -1.83 1.76 1.89; O 0.14 -3.12 1.06; O 1.29 -2.66 -1.47; Ti 1.77 -2.84 0.26; Ti -0.17 2.76 2.10; Ti 0.74 -1.76 -2.92; O 1.67 -0.11 -3.08; O -0.29 3.53 0.42; Ti -1.78 -3.05 0.49; O -1.85 -2.81 -1.26; O 1.85 2.76 1.39"}, "hops": [{"top_eV": 1.67, "neighbours_at_the_top_Å": "O 1.84, O 1.94, O 1.94, O 2.03", "next_site_eV": 0.49, "neighbours_there_Å": "O 1.87, O 1.87, O 1.88, O 1.93, O 2.13", "guest_moves_Å": 3.7, "film's_largest_move_Å": 1.4, "lesser_sites_passed": 6}, {"top_eV": 1.98, "neighbours_at_the_top_Å": "O 1.86, O 1.87, O 1.89, O 2.03, O 2.13, O 2.38, O 2.59", "next_site_eV": 1.03, "neighbours_there_Å": "O 1.86, O 1.87, O 1.92, O 2.07, O 2.11", "guest_moves_Å": 3.5, "film's_largest_move_Å": 1.4, "lesser_sites_passed": 1}, {"top_eV": 1.34, "neighbours_at_the_top_Å": "O 1.85, O 1.89, O 2.00, O 2.01, O 2.21, O 2.46", "next_site_eV": 0.69, "neighbours_there_Å": "O 1.84, O 1.85, O 1.90, O 1.94, O 2.33", "guest_moves_Å": 2.2, "film's_largest_move_Å": 1.0, "lesser_sites_passed": 5}, {"top_eV": 2.04, "neighbours_at_the_top_Å": "O 1.85, O 1.90, O 1.90, O 1.90, O 2.38", "next_site_eV": 1.7, "neighbours_there_Å": "O 1.86, O 1.90, O 1.96, O 1.98, O 2.06", "guest_moves_Å": 2.5, "film's_largest_move_Å": 1.2, "lesser_sites_passed": 4}, {"top_eV": 2.08, "neighbours_at_the_top_Å": "O 1.87, O 1.88, O 1.92, O 1.93, O 2.17", "next_site_eV": 0.76, "neighbours_there_Å": "O 1.89, O 1.90, O 1.92, O 1.99, O 2.16", "guest_moves_Å": 1.4, "film's_largest_move_Å": 1.5, "lesser_sites_passed": 2}, {"top_eV": 1.32, "neighbours_at_the_top_Å": "O 1.86, O 1.97, O 2.07, O 2.09, O 2.10, O 2.24", "next_site_eV": 1.12, "neighbours_there_Å": "O 1.85, O 1.92, O 1.92, O 2.01, O 2.32", "guest_moves_Å": 0.8, "film's_largest_move_Å": 1.1}], "film's_bonds_changed_at_the_end": {"broken": {"Ti–O": 11}, "made": {"Ti–O": 10}}, "lasting_change_in_the_film_eV": -0.26}}, "cell 2": {"search": "3 paths that a learned potential proposed, 175 pulls and 14 bands met 136 sites and 15 converged saddles, in 7,837 force calls, of which the last 4,191 gained little or nothing.", "barrier_eV": {"r²SCAN": 2.77, "r²SCAN+rVV10": 2.79, "PBEsol": 2.35, "HSE06": 2.75, "DD-PBE0": 2.7}, "r²SCAN": {"lowest_site": {"film's_bonds_changed": "none", "neighbours_Å": "O 1.89, O 1.92, O 1.96, O 1.98, O 2.36, O 2.50", "guest's_Bader_charge_e": 1.85, "cell's_moment_μB": 4.0, "guest's_Hirshfeld_moment_μB": 3.67, "highest_filled_level": {"over_the_film's_valence_edge_eV": 0.08, "share_on_the_guest": 0.41}, "lowest_empty_level": {"over_the_film's_valence_edge_eV": 2.07, "share_on_the_guest": 0.45}, "film's_strain_energy_eV": 3.48, "atoms_within_3.6_Å_of_the_guest_xyz": "O -0.52 -0.65 -1.69; O 0.31 0.67 1.77; O 0.92 -1.72 0.22; O -0.33 1.92 -0.37; O 1.77 0.39 -1.51; O -1.88 -0.86 1.42; O 2.72 0.07 0.73; Ti -0.32 2.68 1.34; Ti 2.73 -1.28 -0.60; Ti 0.95 -0.54 -2.92; O -1.49 -2.86 -0.61; Ti 2.12 0.41 2.49; Ti -0.66 2.40 -2.26; Ti -1.79 0.23 2.85; O -2.02 1.94 1.92; Ti 0.22 -3.42 0.28; O -2.16 1.32 -2.37; Ti -1.59 -2.20 -2.33"}, "highest_top": {"distance_from_the_lowest_site_Å": 3.0, "film's_bonds_changed_since_then": {"broken": {"Ti–O": 1}}, "neighbours_Å": "O 1.81, O 1.81, O 1.85, O 2.25, O 2.25", "guest's_Bader_charge_e": 1.73, "cell's_moment_μB": 4.0, "guest's_Hirshfeld_moment_μB": 3.52, "highest_filled_level": {"over_the_film's_valence_edge_eV": 0.04, "share_on_the_guest": 0.39}, "lowest_empty_level": {"over_the_film's_valence_edge_eV": 2.04, "share_on_the_guest": 0.44}, "film's_strain_energy_eV": 4.57, "atoms_within_3.6_Å_of_the_guest_xyz": "O 1.69 -0.60 -0.25; O 0.31 1.63 -0.74; O -0.62 -1.69 -0.42; O -1.28 1.12 1.48; O -2.09 0.36 -0.74; Ti -1.36 2.13 -0.15; Ti 1.04 -2.44 -0.65; Ti -2.48 -1.30 0.27; O 1.09 -2.83 1.13; O -1.80 -1.95 1.87; O 0.59 -0.81 3.21; Ti 2.04 2.70 -0.48; O 2.15 2.31 1.32; O -0.58 3.37 1.01"}, "hops": [{"top_eV": 1.3, "neighbours_at_the_top_Å": "O 1.90, O 1.94, O 2.00, O 2.14, O 2.21, O 2.61", "next_site_eV": 0.63, "neighbours_there_Å": "O 1.89, O 1.90, O 1.95, O 1.99, O 2.40, O 2.55", "guest_moves_Å": 2.0, "film's_largest_move_Å": 0.8, "lesser_sites_passed": 1}, {"top_eV": 2.77, "neighbours_at_the_top_Å": "O 1.81, O 1.81, O 1.85, O 2.25, O 2.25", "next_site_eV": 1.29, "neighbours_there_Å": "O 1.86, O 1.86, O 1.89, O 1.98, O 2.06", "guest_moves_Å": 2.7, "film's_largest_move_Å": 1.0}, {"top_eV": 2.56, "neighbours_at_the_top_Å": "O 1.79, O 1.84, O 1.94, O 2.25, O 2.39", "next_site_eV": 0.53, "neighbours_there_Å": "O 1.90, O 1.91, O 1.92, O 2.01, O 2.08", "guest_moves_Å": 3.3, "film's_largest_move_Å": 0.7, "lesser_sites_passed": 3}, {"top_eV": 1.89, "neighbours_at_the_top_Å": "O 1.82, O 1.90, O 1.92, O 2.00, O 2.26", "next_site_eV": 1.34, "neighbours_there_Å": "O 1.85, O 1.86, O 1.90, O 1.98, O 2.33", "guest_moves_Å": 3.1, "film's_largest_move_Å": 0.8, "lesser_sites_passed": 1}, {"top_eV": 2.2, "neighbours_at_the_top_Å": "O 1.82, O 1.85, O 1.87, O 1.91", "next_site_eV": 1.64, "neighbours_there_Å": "O 1.86, O 1.86, O 1.89, O 2.02, O 2.28", "guest_moves_Å": 0.9, "film's_largest_move_Å": 0.8, "lesser_sites_passed": 1}, {"top_eV": 2.11, "neighbours_at_the_top_Å": "O 1.87, O 1.87, O 1.89, O 2.06", "next_site_eV": 1.55, "neighbours_there_Å": "O 1.88, O 1.89, O 1.89, O 2.06, O 2.35, O 2.63", "guest_moves_Å": 1.8, "film's_largest_move_Å": 0.7, "lesser_sites_passed": 1}], "film's_bonds_changed_at_the_end": {"broken": {"Ti–O": 3}, "made": {"Ti–O": 2}}, "lasting_change_in_the_film_eV": 0.0}}, "cell 3": {"search": "11 paths that a learned potential proposed, 273 pulls and 10 bands met 157 sites and 49 converged saddles, in 10,123 force calls, of which the last 3,663 gained little or nothing.", "barrier_eV": {"r²SCAN": 2.46, "r²SCAN+rVV10": 2.46, "PBEsol": 2.22, "HSE06": 2.71, "DD-PBE0": 2.56}, "r²SCAN": {"lowest_site": {"film's_bonds_changed": {"broken": {"Ti–O": 8}, "made": {"Ti–O": 6}}, "neighbours_Å": "O 1.85, O 1.87, O 1.87, O 1.89, O 2.21", "guest's_Bader_charge_e": 1.85, "cell's_moment_μB": 4.0, "guest's_Hirshfeld_moment_μB": 3.55, "highest_filled_level": {"over_the_film's_valence_edge_eV": 0.24, "share_on_the_guest": 0.53}, "film's_strain_energy_eV": 4.41, "atoms_within_3.6_Å_of_the_guest_xyz": "O 0.78 1.00 -1.34; O 1.39 -0.06 1.24; O -1.56 0.09 -1.03; O -1.31 0.02 1.37; O 0.37 -1.95 -0.99; Ti -3.02 -0.25 0.25; O -2.39 -2.20 -0.13; Ti 2.12 0.95 -2.43; O -0.02 2.65 2.13; Ti -1.36 -2.63 -1.71; Ti -1.88 2.25 1.83; Ti -1.95 0.49 -2.81; Ti 3.01 0.98 1.45; Ti 1.51 -1.18 2.91"}, "highest_top": {"distance_from_the_lowest_site_Å": 7.3, "film's_bonds_changed_since_then": {"broken": {"Ti–O": 7}, "made": {"Ti–O": 9}}, "neighbours_Å": "O 1.81, O 1.86, O 1.86, O 1.88", "guest's_Bader_charge_e": 1.72, "cell's_moment_μB": 4.0, "guest's_Hirshfeld_moment_μB": 3.45, "highest_filled_level": {"over_the_film's_valence_edge_eV": 0.35, "share_on_the_guest": 0.45}, "lowest_empty_level": {"over_the_film's_valence_edge_eV": 2.12, "share_on_the_guest": 0.48}, "film's_strain_energy_eV": 4.23, "atoms_within_3.6_Å_of_the_guest_xyz": "O 1.52 -0.61 -0.76; O -0.87 -0.16 1.64; O 0.90 1.54 0.55; O -1.53 -0.41 -1.02; Ti -0.73 1.86 1.90; Ti -2.60 -0.59 0.81; Ti 2.69 0.85 -0.05; O -1.07 2.27 -1.50; O -2.22 1.71 0.89; O 1.19 -2.34 1.57; O -2.14 -2.33 0.27; Ti 1.97 -2.48 -0.52; Ti -1.50 -2.38 -1.60; Ti -1.90 0.99 -2.47; Ti 0.40 3.34 -0.89; O 0.34 -3.40 -0.79; O -0.67 0.23 -3.48"}, "hops": [{"top_eV": 1.51, "neighbours_at_the_top_Å": "O 1.84, O 1.91, O 1.92, O 1.92, O 2.01", "next_site_eV": 0.62, "neighbours_there_Å": "O 1.83, O 1.87, O 1.91, O 1.92, O 2.15", "guest_moves_Å": 0.4, "film's_largest_move_Å": 1.7, "lesser_sites_passed": 4}, {"top_eV": 2.37, "neighbours_at_the_top_Å": "O 1.83, O 1.84, O 2.00, O 2.06, O 2.36", "next_site_eV": 1.22, "neighbours_there_Å": "O 1.87, O 1.88, O 1.89, O 1.90, O 2.27", "guest_moves_Å": 3.7, "film's_largest_move_Å": 1.4, "lesser_sites_passed": 3}, {"top_eV": 2.37, "neighbours_at_the_top_Å": "O 1.81, O 1.81, O 1.95, O 2.34, O 2.57", "next_site_eV": 0.89, "neighbours_there_Å": "O 1.81, O 1.89, O 1.95, O 2.00, O 2.13", "guest_moves_Å": 2.4, "film's_largest_move_Å": 1.5, "lesser_sites_passed": 7}, {"top_eV": 2.46, "neighbours_at_the_top_Å": "O 1.81, O 1.86, O 1.86, O 1.88", "next_site_eV": 0.63, "neighbours_there_Å": "O 1.87, O 1.89, O 1.90, O 1.98, O 2.11", "guest_moves_Å": 4.7, "film's_largest_move_Å": 1.8, "lesser_sites_passed": 4}, {"top_eV": 1.19, "neighbours_at_the_top_Å": "O 1.84, O 1.85, O 1.87, O 1.92, O 2.49, O 2.63", "next_site_eV": 0.6, "neighbours_there_Å": "O 1.85, O 1.87, O 1.90, O 1.97, O 2.21", "guest_moves_Å": 2.9, "film's_largest_move_Å": 0.7, "lesser_sites_passed": 3}, {"top_eV": 1.37, "neighbours_at_the_top_Å": "O 1.82, O 1.84, O 1.94, O 2.21, O 2.46, O 2.56", "next_site_eV": 1.11, "neighbours_there_Å": "O 1.81, O 1.82, O 1.93, O 1.98, O 2.09", "guest_moves_Å": 2.2, "film's_largest_move_Å": 0.4, "lesser_sites_passed": 1}], "film's_bonds_changed_at_the_end": {"broken": {"Ti–O": 9}, "made": {"Ti–O": 9}}, "lasting_change_in_the_film_eV": -0.42}}}, "run_times": ["further relaxations at one charge, in r²SCAN at the searches' cutoff, in our DFT code, 3 runs (109 atoms): 109 to 132 s each on one H100.", "a stretch of the search for hops, in r²SCAN at the searches' cutoff, in our DFT code, 7 runs (109 atoms): 705 to 2,585 s each on one H100.", "searches for saddles and their ends with a learned potential, and not DFT, 6 runs (109 atoms): 468 to 727 s each on one shared H100.", "saddles from proposed paths, in r²SCAN at the searches' cutoff, in our DFT code, 3 runs (109 atoms): 123 to 394 s each on one H100.", "bands that could complete a lower chain, in r²SCAN at the searches' cutoff, in our DFT code, 3 runs (109 atoms): 53 to 78 s each on one H100.", "single points in r²SCAN, with the search for lower states, in our DFT code, 11 runs (108 to 109 atoms): 152 to 815 s each on 8 vCPUs (AMD EPYC 9755).", "single points in r²SCAN, then r²SCAN+rVV10, then PBEsol, with the search for lower states, in our DFT code, 8 runs (109 atoms): 219 to 382 s each on 8 vCPUs (AMD EPYC 9755).", "single points in HSE06, then DD-PBE0, with the search for lower states, in our DFT code, 8 runs (109 atoms): 28 to 37 s each on one H100.", "relaxations of the film with the guest taken out, in r²SCAN at the searches' cutoff, in our DFT code, 3 runs (108 atoms): 255 to 413 s each on 4 vCPUs (AMD EPYC 9755)."]}